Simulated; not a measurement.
{"formula": "CuSe2", "space_group": "P6_3/mmc", "property": "plasma frequency and Fermi velocity", "method": {"name": "r²SCAN", "program": "The DFT code and BoltzTraP2 26.3.1", "known_error": "In our tests on 28 metals, its plasma frequencies missed the measured ones by 13% in the median and were mostly too high, most of all in the magnets Fe and FeSn, at 1.7 and 2.6 times the measured."}, "notes": ["BoltzTraP2 interpolated the bands from 912 irreducible k-points. The sums over the Fermi surface are at 300 K, without spin–orbit coupling. The plasma frequency is Drude's, unscreened. All electrons are taken to have one mean free path λ, which isn't calculated. Correlations that make electrons heavier are left out."], "caution": "The crystal's structure or ground state is in some doubt; see the notes after the results.", "values": {"plasma_frequency_eV": 4.38, "rms_fermi_velocity_1e5_m_per_s": 5.71, "resistivity_times_mean_free_path_1e-16_ohm_m2": 15.3, "lowest_plasma_frequency_eV": 3.97, "highest_plasma_frequency_eV": 5.11, "resistivity_times_mean_free_path_along_best_axis_1e-16_ohm_m2": 11.7, "resistivity_times_mean_free_path_along_worst_axis_1e-16_ohm_m2": 18.1}, "measured": ["Measured on CuSe2 (phase not stated): plasma energy 5.4 eV (approximate, free-carrier part with interband transitions removed, reflectivity Drude-oscillator fit)."], "structure": {"cell": {"a": 3.846, "c": 9.711}, "sites": [["Cu", "2a", 0, 0, 0], ["Se", "4f", "1/3", "2/3", 0.129]], "relaxed_in": "r²SCAN", "starting_structure": "a calculated one from the Alexandria database"}, "ground_state": {"method": "r²SCAN", "program": "dft", "energy_above_hull_meV_per_atom": 29, "magnetic_order": "none"}, "notes_on_the_results": {"notes": ["The plasma frequency is 3.97 eV in the ab plane and 5.11 along c, with a root mean square of 4.38. On their own k-mesh, these sums have 0.47 states per eV and atom at the Fermi level.", "The resistivity times λ is 18.1 × 10⁻¹⁶ Ω m² in the ab plane and 11.7 along c, with a harmonic mean of 15.3.", "The remaining notes are on the crystal's structure and ground state.", "Another structure of this formula, a measured one (COD 4105298) in space group Pnnm, lies 27 meV per atom below the crystal."]}, "run_times": {"this_property": ["r²SCAN single point with band energies, 2 runs (6 atoms, 400 k-points): 15 s (bands at 57 k-points) and 25 s (bands at 132 k-points) on 4 vCPUs (Intel Xeon).", "r²SCAN single point with band energies, 5 runs (6 atoms, 400 k-points): from 5 s (bands at 320 k-points) to 20 s (bands at 912 k-points) on 16 vCPUs, summing to 51 s.", "BoltzTraP2, band interpolation and Boltzmann transport, 4 runs (6 atoms, 4 bands): from 5 s (57 irreducible k-points) to 10 s (912 irreducible k-points) on 4 vCPUs (AMD EPYC), summing to 27 s.", "Together these used 18 vCPU-minutes."]}}